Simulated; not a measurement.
{"formula": "V5O12", "space_group": "P1", "property": "band gap and magnetic moments under pressure", "method": {"name": "r²SCAN+U (U = 1 eV on V), from cells of slightly less and more volume with the shape and atoms relaxed, at 0 K", "program": "dft", "known_error": "In our tests of r²SCAN on nine mostly stiff crystals without moments, the gap's dE/d ln V was on average 1.0 eV from the measured one and its dE/dP 7 meV per GPa, though a soft crystal's error per GPa can be many times that, and those tests say nothing of a magnet's slopes."}, "notes": ["The remaining notes are on the crystal's structure and ground state.", "r²SCAN+U can choose the wrong magnetic order, or give one to a crystal that really has none.", "A U can give moments to a compound with one d electron that really has none, as it does the metal SrVO₃, and VO₂, whose ions really pair."], "caution": "The crystal's structure or ground state is in some doubt; see the notes after the results.", "values": {"gap_slope_with_pressure_meV_per_GPa": -30.5, "gap_slope_with_log_volume_eV": 2.62, "least_direct_gap_slope_with_log_volume_eV": 2.55, "log_moment_slope_with_log_volume": -0.2, "hydrostatic_bulk_modulus_GPa": 85.8}, "structure": {"cell": {"a": 4.881, "b": 5.249, "c": 7.34, "alpha": 97.12, "beta": 90.06, "gamma": 91.31}, "sites": [["V", "1a", 0, 0, 0], ["V", "1a", 0.0229, 0.4287, 0.2923], ["V", "1a", 0.479, 0.9026, 0.7592], ["V", "1a", 0.5374, 0.8991, 0.293], ["V", "1a", 0.9678, 0.4048, 0.7535], ["O", "1a", 0.106, 0.3676, 0.5431], ["O", "1a", 0.1688, 0.7081, 0.8604], ["O", "1a", 0.1849, 0.0233, 0.1988], ["O", "1a", 0.3008, 0.1649, 0.8542], ["O", "1a", 0.3223, 0.5507, 0.2442], ["O", "1a", 0.3928, 0.8805, 0.5426], ["O", "1a", 0.6821, 0.8615, 0.037], ["O", "1a", 0.6824, 0.5531, 0.7288], ["O", "1a", 0.6885, 0.1776, 0.3459], ["O", "1a", 0.8132, 0.0619, 0.7523], ["O", "1a", 0.831, 0.6831, 0.3445], ["O", "1a", 0.9073, 0.3363, 0.046]], "relaxed_in": "r²SCAN+U (U = 1 eV on V)", "starting_structure": "a calculated one from the Alexandria database"}, "ground_state": {"method": "r²SCAN+U", "program": "dft", "energy_above_hull_meV_per_atom": 67, "band_gap_eV": 1.01, "magnetic_order": "ferromagnetic", "kind_of_order_is_decided_in_this_method": false}, "notes_on_the_results": {"notes": ["With 2% less and more volume (steps of 0.02 in ln V), and the shape and atoms relaxed, in the same magnetic order, the pressure changes by +1.83 and −1.60 GPa, which is a bulk modulus of 85.8 GPa. Each 1% of volume changes a by 0.34%, b by 0.33% and c by 0.32%, and the angles too.", "The r²SCAN+U gap changes by −55 meV when squeezed and by +50 meV when stretched, so dE/d ln V is 2.62 eV and dE/dP is −30.5 meV per GPa.", "The least direct gap changes by −54 meV when squeezed and by +49 meV when stretched, so its dE/d ln V is 2.55 eV and its dE/dP is −29.7 meV per GPa.", "The integral of the spin density's size, which is 0.10 μB per atom, changes by +0.39% when squeezed and by −0.40% when stretched, so d ln m/d ln V is −0.20. The net moment doesn't change.", "The remaining notes are on the crystal's structure and ground state.", "Another structure of this formula, one from the Materials Project in space group P2_1/c, lies 39 meV per atom below the crystal.", "The magnetic order is undecided, since the lowest states are too close to rank with confidence.", "The gap depends on the order: in r²SCAN+U and on the same k-points, another state, with opposed spins and no net moment, has a gap that is 0.10 eV wider."]}, "run_times": {"this_property": ["r²SCAN+U relaxation in a fixed cell, 11 runs (17 atoms, 210 k-points, spin-polarised): from 58 s (2 steps) to 3.2 min (8 steps) on 16 vCPUs (AMD EPYC), summing to 22 min.", "r²SCAN+U single point with band energies, 3 runs (17 atoms, 210 k-points, spin-polarised): from 33 s (bands at 74 k-points) to 39 s (bands at 79 k-points) on 16 vCPUs (AMD EPYC), summing to 1.8 min.", "Together these used 6.3 vCPU-hours."]}}